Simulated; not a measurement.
{"formula": "GeSiSe3", "space_group": "C2/m", "property": "dielectric response", "method": {"name": "r²SCAN perturbation theory for the field, and r²SCAN+rVV10 finite displacements for the vibrations, at 0 K", "program": "dft", "known_error": "In our tests against measurements, in r²SCAN, electronic permittivities of main-group and closed-shell compounds were typically 4% too high (65 crystals), and static ones under 20 were 4% off (85, mostly measured at room temperature)."}, "notes": ["In our tests on crystals that have gaps under 1.5 eV and no Pb or Bi, the electronic permittivity was up to 40% off.", "The indices and the reflectance, at normal incidence, hold well below the gap and above the vibrations, and the polarisability is by Clausius and Mossotti's relation. A single permittivity is a mean over directions, and the single index and the reflectance follow from the mean electronic permittivity. The principal indices are listed lowest first, and the birefringence is their spread.", "Tensors have x along a and y in the plane of a and b, and a Born tensor is that of the atom at its site's listed position, with a row for each direction of the field. An element's sites are numbered in the structure's order.", "The listed frequencies are harmonic, at Γ and transverse, with each degenerate set given once. Stability away from Γ wasn't calculated."], "caution": "Some of these results are doubtful; see the notes after them.", "values": {"static_permittivity": 10.2, "electronic_permittivity": 7.35, "ionic_permittivity": 2.88, "refractive_index": 2.71, "principal_refractive_indices": [2.504, 2.769, 2.847], "birefringence": 0.343, "reflectance_below_the_gap": 0.213, "electronic_polarisability_Å3_per_formula_unit": 20.4, "static_permittivity_tensor": [[11.7, 0, -0.32], [0, 11.6, 0], [-0.32, 0, 7.38]], "electronic_permittivity_tensor": [[8.04, 0, -0.33], [0, 7.67, 0], [-0.33, 0, 6.33]], "born_charges_e": [{"site": "Ge", "mean": 2.13, "tensor": [[2.33, 0, -0.92], [0, 2.41, 0], [-0.06, 0, 1.64]]}, {"site": "Si", "mean": 2.68, "tensor": [[2.91, 0, 1.06], [0, 3.08, 0], [-0.14, 0, 2.06]]}, {"site": "Se1", "mean": -1.56, "tensor": [[-1.04, 0, -0.08], [0, -2.67, 0], [0.06, 0, -0.96]]}, {"site": "Se2", "mean": -1.68, "tensor": [[-2.78, 0, -0.92], [0, -0.68, 0], [-0.33, 0, -1.57]]}, {"site": "Se3", "mean": -1.57, "tensor": [[-1.41, 0, 0.85], [0, -2.15, 0], [0.49, 0, -1.16]]}], "infrared_active_frequencies_cm-1": [65, 69, 87, 101, 157, 171, 186, 217, 230, 328, 392, 481], "permittivity_that_each_adds": [0.12, 0.21, 0.06, 0.14, 0.04, 0.59, 0.44, 0.15, 0.2, 0.52, 0.29, 0.12], "other_optical_frequencies_cm-1": [34, 38, 44, 61, 73, 95, 111, 157, 170, 185, 220, 229, 330, 390, 492], "highest_polar_longitudinal_frequency_cm-1": 496}, "structure": {"cell": {"a": 11.943, "b": 3.627, "c": 11.646, "beta": 91.08}, "sites": [["Ge", "4i", 0.101, 0, 0.1245], ["Si", "4i", 0.3911, 0, 0.296], ["Se", "4i", 0.1478, 0, 0.5868], ["Se", "4i", 0.312, 0, 0.1205], ["Se", "4i", 0.4155, 0, 0.7193]], "relaxed_in": "r²SCAN+rVV10", "starting_structure": "a calculated one from the Alexandria database"}, "ground_state": {"method": "r²SCAN+rVV10", "program": "dft", "energy_above_hull_meV_per_atom": 63, "magnetic_order": "none"}, "notes_on_the_results": {"notes": ["Light that passes straight through the layers has indices of 2.769 and 2.833, which differ by 0.064. The least direct gap is only 1.09 eV in r²SCAN+rVV10, whose gaps are usually too narrow, so the electronic permittivity and the figures that grow with it may be too large. In our tests r²SCAN's ε∞ was 7% above measurement in GaAs, but 29% in Cu₂O, whose band edge has d states.", "For a field straight across the layers the static permittivity is 7.38. Of the 2.88 that the ions add to the mean permittivity, 0.59 comes from the vibration at 171 cm⁻¹ (kinetic energy 56% Se and 43% Ge), 0.52 from that at 328 cm⁻¹ (78% Si and 22% Se) and 0.44 from that at 186 cm⁻¹ (54% Se and 46% Ge). The lowest vibration that adds 0.1 or more is at 65 cm⁻¹ (85% Se and 15% Ge), and adds 0.12. The polar vibrations' mean frequency, weighted by what each adds and taken over inverse squares, is 142 cm⁻¹.", "The lowest optical vibration's kinetic energy is 65% Se and 27% Ge, and the highest one's 84% Si and 16% Se.", "The structure's symmetry forbids piezoelectricity.", "The remaining notes are on the crystal's structure and ground state.", "At its size, the gap in r²SCAN+rVV10 is typically 20 to 40% too narrow, by our tests, and can be under half the real one."]}, "run_times": {"this_property": ["r²SCAN+rVV10 finite-difference Γ-point phonons with their ground state (10 atoms, 96 k-points): 1.9 min on 16 vCPUs (AMD EPYC).", "r²SCAN DFPT permittivity and Born charges with their ground state (10 atoms, 96 k-points, 324-point k-mesh for the density and further k-points of its own for the field's response): 94 s on 16 vCPUs (AMD EPYC).", "Together these used 55 vCPU-minutes."]}}